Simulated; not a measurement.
{"formula": "KCuMnCl6", "space_group": "C2", "property": "orbital make-up of the electronic states", "method": {"name": "r²SCAN+U+rVV10 (U = 3 eV on Cu and 1.7 eV on Mn), with Löwdin's projections of the states", "program": "our DFT code", "known_error": "In our tests on eleven compounds of Cr to Ni, VASP's U, which acts on other orbitals than our DFT code's, gave the d states 1 to 9 points more of the valence edge, in one made the lowest empty state another band's, and moved the d states' centre up by up to 0.4 eV and the anion's p down by up to 0.6 in the five where those were compared, while another choice of orbitals often changes a share by 10 to 60% of itself."}, "notes": ["Our DFT code projects the states on free atoms' orbitals, made orthogonal by Löwdin's method, and our own script averages over energy, so counts and shares are approximate.", "A shell's centre is the mean energy of the middle 80% of its filled states, over all its element's atoms, and its marks are the means around their 10% and 90% points. Its count includes its share of the bonds, so a formally empty shell has one too.", "Energies are from the valence-band top, and states are counted down to −12 eV, or −17 for K 3p and Cl 3p. A shell may have gaps between its marks, so its centre is a mean and needn't be a level. Weight in a distant band can pull a mark far out, and the centre too.", "The U lowers the filled states of the shell that it acts on and raises the empty ones, so these figures depend on its size.", "The shares of the highest filled and the lowest empty state are means over any states that are degenerate with them. Those within 0.3 eV can differ, since a flatter band nearby can outweigh that state.", "The rest of the states lies in shells that aren't named, such as most elements' outer s, or in no orbital, as between the atoms. Most metals' empty p shells aren't projected on, so their neighbours' counts and shares take in part of that weight.", "The remaining notes are on the crystal's structure and ground state.", "In our tests on five chlorides and bromides, the gap in r²SCAN with a U was up to 1.5 eV too narrow.", "r²SCAN+U+rVV10 can choose the wrong magnetic order, or give one to a crystal that really has none.", "Where Cu is beyond divalent, the gap and the moments can be false: r²SCAN with a U gave both to LaCuO₃, whose films are paramagnetic metals (Wang et al., arXiv:2504.07369, 2025)."], "caution": "The crystal's structure or ground state is in some doubt; see the notes after the results.", "values": {"filled_shells": {"K 3p": {"electrons_per_atom": 6.0, "centre_eV": -11.55, "lower_mark_eV": -11.6, "upper_mark_eV": -11.5}, "Cu 3d": {"electrons_per_atom": 9.3, "centre_eV": -3.33, "lower_mark_eV": -4.9, "upper_mark_eV": -1.4}, "Mn 3d": {"electrons_per_atom": 5.1, "centre_eV": -3.52, "lower_mark_eV": -4.6, "upper_mark_eV": -1.2}, "Cl 3p": {"electrons_per_atom": 5.5, "centre_eV": -1.93, "lower_mark_eV": -4.0, "upper_mark_eV": -0.5}}, "shares_within_0.3_eV_of_the_valence_band_top_percent": {"Cl 3p": 82, "Mn 3d": 11, "Cu 3d": 7, "the rest": 1}, "shares_within_0.3_eV_of_the_conduction_band_bottom_percent": {"Cl 3p": 59, "Mn 3d": 38, "the rest": 3}, "shares_of_the_highest_filled_state_percent": {"Cl 3p": 75, "Mn 3d": 21, "Cu 3d": 2, "the rest": 1}, "shares_of_the_lowest_empty_state_percent": {"Cl 3p": 58, "Mn 3d": 39, "the rest": 3}, "other_spins_edge_below_the_valence_band_top_eV": 0.22, "other_spins_edge_above_the_conduction_band_bottom_eV": 0.41, "top_and_bottom_have_opposite_spins": false}, "structure": {"cell": {"a": 6.749, "b": 10.254, "c": 6.75, "beta": 96.17}, "sites": [["K", "2a", 0, 0, 0], ["Cu", "2b", 0, 0.6864, 0.5], ["Mn", "2b", 0, 0.345, 0.5], ["Cl", "4c", 0.1168, 0.5162, 0.7093], ["Cl", "4c", 0.1626, 0.1988, 0.7124], ["Cl", "4c", 0.1804, 0.8332, 0.6933]], "relaxed_in": "r²SCAN+U+rVV10 (U = 3 eV on Cu and 1.7 eV on Mn)", "starting_structure": "a calculated one from the Alexandria database"}, "ground_state": {"method": "r²SCAN+U+rVV10", "program": "our DFT code", "energy_above_hull_meV_per_atom": 45, "magnetic_order": "ferromagnetic", "kind_of_order_is_decided_in_this_method": false}, "notes_on_the_results": {"notes": ["The highest energy at which K 3p holds most of the states is −11.46 eV, and the next band begins 6.00 eV above that.", "The remaining notes are on the crystal's structure and ground state.", "The magnetic order is undecided, since the lowest states are too close to rank with confidence.", "The electrons with a U may settle in several states, and this is the lowest that a search found in this cell."]}, "run_times": {"this_property": ["Our DFT code, r²SCAN+U+rVV10 single point with density of states (9 atoms, 100 k-points, 900-point k-mesh for the density of states, spin-polarised): 2.4 min on 16 vCPUs (Intel Xeon)."]}}